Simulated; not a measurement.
{"formula": "MoTe2", "space_group": "P6_3/mmc", "property": "a dopant's or impurity's charge states, levels and formation energy", "of": {"defect": "V on Mo's site"}, "series": ["Guests on Mo's site in MoTe2 (P6_3/mmc)", "V on Mo's site in different crystals"], "results": {"r²SCAN+rVV10": {"method": {"name": "r²SCAN+rVV10 supercell at one k-point, searched from several starting structures in PBEsol, corrected for its size, and set against HSE06's band edges, with the energies of the states that are stable or nearly so from a larger supercell of 114 atoms at four k-points", "program": "VASP 6.6.1 for the supercells and the alignment of the band edges, and our DFT code for the host's permittivities, gap in HSE06 and competing phases, with our own scripts for the search, the relaxations and the size correction", "known_error": "As it's run here, against 45 measured levels of 3d metals on a site (19 in Si or Ge), this method was 0.21 eV off on average, or 17% of the gap (101% at worst), and mostly too high, where guessing mid-gap is 24% off. Any that it didn't find in the gap (8) count as at its edge. That missed our pass mark, since it often mistook the change from one guest to another. As it's run here, 30 levels of 3d metals were 0.19 eV from measured ones on average, or 22% of their mean depth, and mostly too high. Any that it didn't find in the gap (1) count as at its edge. The tests of the method as it's run here weren't blind: the calculation, and our rules for which values count, were refined after results on those cases had been seen, though nothing was fitted to them. With earlier builds and no larger supercell, a blind test passed our mark on 28 levels of Ti to Cu, nearly all in tetrahedral semiconductors, whose depths were 0.18 eV from measured ones on average (21% of the mean depth), though both in gaps of over 3.5 eV were 0.8 eV too high. Formation energies were checked only for 8 interstitial 3d metals in Si, and were 0.43 eV (16%) from measured ones on average, and mostly too low.", "formation_energies": "They are VASP's, all shifted by under 0.01 eV, which is our DFT code's difference from it on single points at a charge of −1, each with its own elements. That is because VASP's PAW files here are lighter."}, "values": {"host_band_gap_in_HSE06_eV": 1.19, "stable_charges": [0, -1], "transition_levels": [{"charges": "0/-1", "above_valence_band_eV": 0.33, "below_conduction_band_eV": 0.86}], "formation_energy_with_fermi_level_at_valence_band_top_eV": {"+1": 0.93, "0": 0.82, "-1": 1.15}, "formation_energy_with_fermi_level_in_mid_gap_eV": 0.55, "growth_for_these_energies": {"favours_the_defect": "most", "chemical_potentials_from_elements_at_0_K_eV": {"V": -0.95, "Mo": -0.2}, "in_equilibrium_with": ["solid VTe₂ (structure by analogy)"]}, "unpaired_electrons": {"0": 1, "-1": 0}}, "bader_charges": {"method": "Bader's partition of r²SCAN+rVV10's density in our DFT code, on VASP's structures and spins, in units of e. They are usually much smaller than formal charges.", "by_the_cell's_charge": {"0": {"guest": 1.1, "atom_that_it_replaces": 0.68, "nearest_neighbours": [{"element": "Te", "count": 6, "mean_charge": -0.42, "in_the_perfect_crystal": -0.34}]}, "−1": {"guest": 1.09, "atom_that_it_replaces": 0.68, "nearest_neighbours": [{"element": "Te", "count": 6, "mean_charge": -0.45, "in_the_perfect_crystal": -0.34}]}}}, "second_code": {"method": "Our DFT code repeated the stable states in r²SCAN+rVV10 as single points on VASP's structures and spins, with its own PAW files and its own energies of the elements. It then searched each for a lower electronic state, with the spin free and the atoms held. The structures, the band edges, any change in a larger supercell and any hydrogen-like estimate are taken from the first calculation, so those aren't checked.", "levels_above_valence_band": {"(0/−1)": {"VASP_eV": 0.33, "dft_eV": 0.34, "difference_as_percent_of_the_gap": 0.8}}, "formation_energy_from_the_elements_in_mid_gap": {"VASP_eV": -0.2, "dft_eV": -0.2, "difference_as_percent": 2.5}, "search_by_charge": {"0": "It found no state more than 0.05 eV lower.", "−1": "It found no state more than 0.05 eV lower."}}}, "HSE06": {"method": {"name": "HSE06 supercell at one k-point, with the atoms relaxed from where r²SCAN+rVV10 left them after a search in PBEsol, and corrected for its size, with r²SCAN+rVV10's changes of energy in a larger supercell of 114 atoms at four k-points", "program": "Our DFT code, after the semilocal runs in VASP 6.6.1, with our own scripts for the search, the relaxations and the size correction", "known_error": "As it's run here, against 45 measured levels of 3d metals on a site (19 in Si or Ge), this method was 0.18 eV off on average, or 16% of the gap (101% at worst), where guessing mid-gap is 24% off. Any that it didn't find in the gap (7) count as at its edge. That missed our pass mark, since it often mistook the change from one guest to another. As it's run here, 30 levels of 3d metals were 0.18 eV from measured ones on average, or 21% of their mean depth. Any that it didn't find in the gap (5) count as at its edge. The tests of the method as it's run here weren't blind: the calculation, and our rules for which values count, were refined after results on those cases had been seen, though nothing was fitted to them."}, "values": {"host_band_gap_eV": 1.21, "stable_charges": [0, -1], "transition_levels": [{"charges": "0/-1", "above_valence_band_eV": 0.26, "below_conduction_band_eV": 0.95}], "capture_of_a_carrier": {"check_of_the_relaxation_energy": {"method": "r²SCAN+rVV10 in VASP, on its own structures, corrected for each cell's size", "in_the_first_supercell_at_one_k_point_eV": 0.04, "in_114_atoms_with_four_k_points_eV": 0.01}, "charge_before": 0, "captures": "electron", "zero_phonon_line_eV": 0.95, "relaxation_energy_eV": 0.03, "mean_phonon_energy_meV": null, "huang_rhys_factor": null, "classical_barrier_to_nonradiative_capture_eV": null, "emission_peak_if_radiative_eV": 0.92, "emission_width_at_300_K_eV": 0.09}}}, "DD-RSH-CAM": {"method": {"name": "DD-RSH-CAM supercell at one k-point, with the atoms relaxed from where r²SCAN+rVV10 left them after a search in PBEsol, and corrected for its size, with r²SCAN+rVV10's changes of energy in a larger supercell of 114 atoms at four k-points", "program": "Our DFT code, after the semilocal runs in VASP 6.6.1, with our own scripts for the search, the relaxations and the size correction", "known_error": "As it's run here, against 42 measured levels of 3d metals on a site (19 in Si or Ge), this method was 0.23 eV off on average, or 19% of the gap (89% at worst), where guessing mid-gap is 24% off. Any that it didn't find in the gap (7) count as at its edge. That missed our pass mark, since it often mistook the change from one guest to another. It gave no value for 3 more. As it's run here, 27 levels of 3d metals were 0.44 eV from measured ones on average, or 51% of their mean depth. We count that as a miss. Any that it didn't find in the gap (7) count as at its edge. It gave no value for 3 more, which may be the harder ones. The tests of the method as it's run here weren't blind: the calculation, and our rules for which values count, were refined after results on those cases had been seen, though nothing was fitted to them."}, "values": {"host_band_gap_eV": 1.14, "stable_charges": [1, 0, -1], "transition_levels": [{"charges": "+1/0", "above_valence_band_eV": 0.01, "below_conduction_band_eV": 1.13}, {"charges": "0/-1", "above_valence_band_eV": 0.28, "below_conduction_band_eV": 0.86}], "capture_of_a_carrier": {"check_of_the_relaxation_energy": {"method": "r²SCAN+rVV10 in VASP, on its own structures, corrected for each cell's size", "in_the_first_supercell_at_one_k_point_eV": 0.04, "in_114_atoms_with_four_k_points_eV": 0.01}, "charge_before": 0, "captures": "electron", "zero_phonon_line_eV": 0.86, "relaxation_energy_eV": 0.03, "mean_phonon_energy_meV": null, "huang_rhys_factor": null, "classical_barrier_to_nonradiative_capture_eV": null, "emission_peak_if_radiative_eV": 0.83, "emission_width_at_300_K_eV": 0.1}}}}, "formation_energy_from_the_elements_in_mid_gap": {"about": "The guest comes from its element at 0 K, and any atom that it replaces returns to its own, so no compound limits their chemical potentials. The Fermi level is in the middle of HSE06's gap, and each method has its own lowest charge there. The elements have r²SCAN's structures and magnetic orders in each method, but for weak moments and moves worth under 0.05 eV, and any change that r²SCAN found in a larger supercell is added in each. Unless it's noted otherwise, the r²SCAN and rev-vdW-DF2 values are VASP's, shifted by our DFT code's difference from it on single points in r²SCAN. The HSE06 value comes from the same code and supercells as its levels, with no dispersion forces. The rev-vdW-DF2 value comes from single points in VASP on r²SCAN's structures and spins, at each charge within 0.5 eV of the lowest in r²SCAN. HSE06's and rev-vdW-DF2's formation energies haven't been checked against measurements. HSE06's value rests on elemental Mo and V, and a hybrid is poorly suited to a metal with partly filled d bands.", "r²SCAN+rVV10": {"program": "VASP, shifted towards our DFT code", "charge": -1, "energy_eV": -0.2}, "HSE06": {"program": "our DFT code", "charge": -1, "energy_eV": -0.41, "by_charge_with_fermi_level_at_valence_band_top_eV": {"0": -0.07, "−1": 0.19}}, "rev-vdW-DF2": {"program": "VASP, shifted towards our DFT code", "charge": -1, "energy_eV": -0.21}, "agreement": {"on_the_sign": "they agree", "spread_eV": 0.21, "spread_as_percent_of_the_mean_size": 77}}, "explaining_quantities": {"about": "These are for the first supercell, and the charges that came out stable, except those whose energy is only an estimate. Each functional relaxes from the last one's structure, and stops once it's predicted to gain under 8 meV more (16 in r²SCAN, after its first step), so distances may be a few hundredths of an Å off its own minimum, or still the last one's. One k-point can split bonds that should be equal, by as much as 6% for a soft centre in a narrow gap, and so a splitting of that size doesn't show a real distortion. A guest's move off its site may be false too. Orbitals are Kohn–Sham ones at the supercell's one k-point, which misses the band edges, and count from that functional's own valence-band top with no correction for the cell's charge, so they aren't transition levels. The nearest atoms needn't all be bonded.", "host_band_edges_on_r²SCAN+rVV10's_structure_with_the_mean_potentials_aligned": {"r²SCAN+rVV10": {"valence_band_top_eV": 0.0, "conduction_band_bottom_eV": 0.86}, "HSE06": {"valence_band_top_eV": -0.25, "conduction_band_bottom_eV": 0.94}}, "host_static_permittivity_in_r²SCAN_principal_values": [8.9, 20.4, 20.4], "r²SCAN+rVV10": {"moments_and_shares": "within VASP's atomic spheres", "nearest_atoms_of_the_replaced_atom_Å": {"Te": [2.71, 2.71, 2.72, 2.72, 2.72, 2.72]}, "by_charge": {"0": {"nearest_atoms_Å": {"Te": [2.67, 2.68, 2.68, 2.69, 2.69, 2.69]}, "guest_off_its_site_Å": 0.06, "largest_move_of_a_host_atom_Å": 0.09, "the_cell's_moment_μB": 1, "moment_on_the_guest_μB": 0.64, "highest_filled_orbital": {"eV": -0.05, "percent_on_the_guest": 13}, "lowest_empty_orbital": {"eV": 0.1, "percent_on_the_guest": 10}}, "-1": {"no_atom_moved_in_this_functional": true, "nearest_atoms_Å": {"Te": [2.67, 2.67, 2.68, 2.68, 2.68, 2.69]}, "guest_off_its_site_Å": 0.0, "largest_move_of_a_host_atom_Å": 0.05, "the_cell's_moment_μB": 0, "highest_filled_orbital": {"eV": 0.1, "percent_on_the_guest": 16}, "lowest_empty_orbital": {"eV": 1.15, "percent_on_the_guest": 0}}}}, "HSE06": {"moments_and_shares": "Hirshfeld's and Voronoi's, in our DFT code", "nearest_atoms_of_the_replaced_atom_Å": {"Te": [2.7, 2.7, 2.71, 2.71, 2.71, 2.71]}, "by_charge": {"0": {"nearest_atoms_Å": {"Te": [2.66, 2.67, 2.69, 2.7, 2.7, 2.7]}, "guest_off_its_site_Å": 0.05, "largest_move_of_a_host_atom_Å": 0.07, "the_cell's_moment_μB": 1, "moment_on_the_guest_μB": 1.52, "highest_filled_orbital": {"eV": -0.15, "percent_on_the_guest": 4}, "lowest_empty_orbital": {"eV": 0.51, "percent_on_the_guest": 10}}, "-1": {"nearest_atoms_Å": {"Te": [2.67, 2.67, 2.68, 2.68, 2.68, 2.68]}, "guest_off_its_site_Å": 0.0, "largest_move_of_a_host_atom_Å": 0.04, "the_cell's_moment_μB": 0, "moment_on_the_guest_μB": 1.45, "highest_filled_orbital": {"eV": 0.12, "percent_on_the_guest": 8}, "lowest_empty_orbital": {"eV": 1.47, "percent_on_the_guest": 14}}}}, "DD-RSH-CAM": {"moments_and_shares": "Hirshfeld's and Voronoi's, in our DFT code", "nearest_atoms_of_the_replaced_atom_Å": {"Te": [2.7, 2.7, 2.71, 2.71, 2.71, 2.71]}, "by_charge": {"+1": {"nearest_atoms_Å": {"Te": [2.71, 2.71, 2.74, 2.74, 2.75, 2.75]}, "guest_off_its_site_Å": 0.03, "largest_move_of_a_host_atom_Å": 0.11, "the_cell's_moment_μB": 2, "moment_on_the_guest_μB": 1.96, "highest_filled_orbital": {"eV": -0.15, "percent_on_the_guest": 1}, "lowest_empty_orbital": {"eV": 0.24, "percent_on_the_guest": 6}}, "0": {"nearest_atoms_Å": {"Te": [2.71, 2.71, 2.73, 2.73, 2.73, 2.73]}, "guest_off_its_site_Å": 0.04, "largest_move_of_a_host_atom_Å": 0.07, "the_cell's_moment_μB": 1, "moment_on_the_guest_μB": 1.93, "highest_filled_orbital": {"eV": -0.14, "percent_on_the_guest": 1}, "lowest_empty_orbital": {"eV": 0.55, "percent_on_the_guest": 8}}, "-1": {"nearest_atoms_Å": {"Te": [2.7, 2.7, 2.72, 2.72, 2.73, 2.73]}, "guest_off_its_site_Å": 0.01, "largest_move_of_a_host_atom_Å": 0.08, "the_cell's_moment_μB": 0, "moment_on_the_guest_μB": 1.87, "highest_filled_orbital": {"eV": 0.11, "percent_on_the_guest": 7}, "lowest_empty_orbital": {"eV": 1.21, "percent_on_the_guest": 10}}}}}, "structure": {"host": {"relaxed_in": "r²SCAN+rVV10", "relaxed_by": "our DFT code", "cell": {"a": 3.542, "c": 14.181}, "sites": [["Mo", "2c", "1/3", "2/3", 0.25], ["Te", "4f", "1/3", "2/3", 0.6235]], "starting_structure": "a measured one from the Crystallography Open Database"}, "defect_in_r²SCAN+rVV10": {"supercell_vectors_Å": [[10.627, 0.0, 0.0], [5.313, 9.203, 0.0], [0.0, 0.0, 14.181]], "the_16_nearest_atoms_from_the_guest_by_charge_Å": {"0": [["Te", -1.74, -1.0, -1.75], ["Te", -1.74, -1.01, 1.76], ["Te", 1.76, -1.01, -1.75], ["Te", 0.0, 2.04, -1.76], ["Te", 1.76, -1.01, 1.76], ["Te", 0.0, 2.04, 1.76], ["Mo", -3.56, 0.01, 0.0], ["Mo", -1.77, -3.09, 0.0], ["Mo", 1.79, -3.09, 0.0], ["Mo", -1.78, 3.1, 0.0], ["Mo", 3.57, 0.0, 0.0], ["Mo", 1.78, 3.1, 0.0], ["Te", 0.01, -4.08, -1.79], ["Te", -3.53, 2.06, -1.79], ["Te", 0.01, -4.09, 1.8], ["Te", -3.53, 2.06, 1.8]], "-1": [["Te", -1.75, -1.0, 1.76], ["Te", -1.75, -1.0, -1.76], ["Te", 1.75, -1.01, -1.76], ["Te", 1.75, -1.01, 1.76], ["Te", 0.0, 2.03, -1.76], ["Te", 0.0, 2.03, 1.76], ["Mo", 3.56, 0.0, 0.0], ["Mo", 1.78, -3.09, 0.0], ["Mo", -1.78, 3.09, 0.0], ["Mo", 1.78, 3.1, 0.0], ["Mo", -3.57, 0.01, 0.0], ["Mo", -1.79, -3.09, 0.0], ["Te", 0.0, -4.09, -1.79], ["Te", 0.0, -4.09, 1.79], ["Te", 3.54, 2.05, -1.79], ["Te", 3.54, 2.05, 1.79]]}}}, "notes": {"on all the methods": ["Charges from +2 to −3 were calculated, in a supercell of 54 atoms whose images lie 10.6 Å apart. There, at one mean-value k-point, away from Γ, VASP relaxed 44 defect structures with PBEsol, and then, with r²SCAN+rVV10, the best at each charge that the defect held. A relaxation stops, often at its first step in the second functional, once it is predicted to gain under 4 meV more in the first or 8 meV in the second (16 after its first step), and that gain is counted. One that runs out of steps may have up to 50 meV left. The size correction (after Kumagai and Oba) uses a static permittivity of 9 to 20 by axis. That correction takes the crystal as uniform, and served for the search's comparisons of sites, structures and spins in PBEsol and r²SCAN+rVV10, and for relaxation energies. For the formation energies and levels it was then replaced, in each functional and supercell, by a like correction for a Gaussian charge in a stack of dielectric slabs, one for each layer, with 0.5 Å of vacuum between them and the same overall permittivities. That includes a dipole across the nearest gap between layers, whose size was matched to the far atoms' potentials. None of the tests against measurements used the slabs. Of the structures in PBEsol, 12 began from random distortions, at charges of +1, 0 and −1. Where PBEsol left other forms near the best there, the lowest few were relaxed in r²SCAN+rVV10 too. That stage found no clearly lower state that is counted. Its best at −2 was so far from stable in PBEsol that it was taken no further.", "Only the nearest neighbours are listed, so longer bonds may be left out.", "Every value leaves out spin–orbit coupling, which in r²SCAN+rVV10 hardly changes the host's gap.", "The host was relaxed with its symmetry kept. On a coarser k-mesh that both codes took, VASP's gap with the supercell's PAW files differs from our DFT code's in HSE06 by −0.004 eV (−0.3%), and in DD-RSH-CAM by +0.008 eV (+0.7%).", "DD-RSH-CAM's share of exact exchange comes from the electronic permittivity in r²SCAN, and wasn't made self-consistent. Fitted to the screening in the random-phase approximation on r²SCAN's bands, its inverse range is 1.32 Å⁻¹.", "The search can still miss a lower structure. In 91 settled defects of a random sample, twelve further random starting structures at each charge that they held lowered the least energy at some Fermi level by over 0.1 eV in 11, in r²SCAN's first supercell. The median of those falls was 0.4 eV (17% of the gap), and the largest 1.9 eV. Counting unstable charges too, 27 of 424 states fell by over 0.1 eV. This record's values include no such further random structures.", "To scale any error here, 0.1 eV is 8.4% of this crystal's gap in HSE06. The tests and other runs of ours that the methods' notes cite mostly used earlier builds of the programs."], "on r²SCAN+rVV10": ["Aligned by the mean electrostatic potential, HSE06's valence-band top lies 0.25 eV below r²SCAN+rVV10's, and its conduction-band bottom 0.08 eV above r²SCAN+rVV10's, whose gap is 0.86 eV with the supercell's settings. Unless it is said below, a deep level stays put while those edges move, so its depth changes by that edge's shift.", "With r²SCAN+rVV10, VASP also relaxed the states that are stable or nearly so in a larger supercell, of 114 atoms whose images lie 15.4 Å apart, and corrected them likewise. That changed their energies by 0.00 eV at 0 and −0.02 eV at −1. In that cell they and the perfect crystal were last relaxed with four k-points in place of one, which by itself changed their energies by up to 0.01 eV. The results include those changes, while the structures and the relaxation that follows a capture are the first cell's. Any other charge takes the change of the nearest one that was repeated. Counting from the valence-band top, the first cell alone gave (0/−1) at 0.35 eV.", "Where one more hole or electron leaves the structure and the other spins much as they were, the number of such carriers that are taken to move with their band edge grows by at most one, and beyond the stable charges it doesn't fall. ", "No positive state was found to be stable in the gap (though the crossing (+1/0) lies only 0.12 eV inside the valence band).", "At a charge of 0, with one unpaired electron and 50% of the atoms' spin on one V, it has 6 Te at 2.67 to 2.69 Å, where Mo had 6 Te at 2.72 Å. At a charge of −1, it has 6 Te at 2.68 Å, where Mo had 6 Te at 2.72 Å.", "At a charge of 0 the defect can capture an electron from the conduction-band bottom, which frees 0.86 eV. The atoms then move, by 3.0 amu^½ Å in mass-weighted distance, and give 0.04 eV to phonons, so the emission peaks at 0.82 eV. They relax too little within the cell for the phonons' energy to be told from noise, but by a classical estimate the band is 0.11 eV wide at half its height at 300 K. As it came, that energy is 14 meV, for a Huang–Rhys factor of 2.7, which is only for information. The two states' parabolas cross 4.3 eV up, which is the classical barrier to capture without light. Any error in HSE06's gap passes into these energies. This isn't the light of a transition within V's own d or f shells, which wasn't calculated. With so little relaxation the barrier can't be told from noise either. In our tests of an earlier version of this method in GaN, emission peaks were 0.15 to 0.9 eV too low, or 4 to 26% of its gap.", "Each layer's mean position in its plane was held, since in a supercell one defect can make whole layers slide, as it couldn't in a large crystal. Where V has a partly filled d or f shell, its levels are less sure, since r²SCAN misplaces such a shell.", "With the Fermi level less than 0.04 eV below the conduction-band bottom its energy is below zero, so it would form until it had pushed the Fermi level back.", "At a charge of +1, where it isn't stable, the last carriers may be the band's own, which only so small a cell holds near the defect.", "The chemical potentials rest on energies at 0 K in r²SCAN+rVV10, by our DFT code, of the elements, the host and any competing phases, each relaxed within its symmetry and searched for lower magnetic states in small cells. Those phases were picked from lists of known and predicted crystals by earlier calculations and learned potentials' estimates, so one may have been missed. Unmeasured cells that seem to be only the host with a little of the guest weren't counted.", "The formation energy depends only on the difference between the two chemical potentials, and other pairs may give the same."], "on HSE06": ["Our DFT code then relaxed the perfect cell and four of the defect's structures in HSE06, on the same lattice but without dispersion forces. The perfect cell's atoms moved by up to 0.02 Å, which gained 0.14 eV, and the defect's structures were given the same moves beforehand. The valence-band top and the gap of 1.21 eV are HSE06's by our DFT code for the crystal's own cell, whose atoms were relaxed likewise, but on a k-mesh and with its symmetry kept. That widened the gap by 0.02 eV.", "At each structure's end our DFT code searched for a lower electronic state, with the net spin free. The atoms were held in that search, so it can miss a state that is lower only once they have moved. At a charge of −1 the state that counts is that search's, with opposed moments and no net spin, and lies 0.09 eV below the state with no net spin from which the search began, which is part of its gain on relaxing.", "With r²SCAN+rVV10, VASP also relaxed the states that are stable or nearly so in a larger supercell, of 114 atoms whose images lie 15.4 Å apart, and corrected them likewise. That changed their energies by 0.00 eV at 0 and −0.02 eV at −1. In that cell they and the perfect crystal were last relaxed with four k-points in place of one, which by itself changed their energies by up to 0.01 eV. HSE06 wasn't run in that cell, and its energies at those charges are given the same changes. Any other charge takes the change of the nearest one that was repeated.", "As the Fermi level rises through the gap, the defect's charge goes from 0 to −1. (0/−1) lies 0.26 eV above the valence-band top and 0.95 eV below the conduction-band bottom. No positive state was found to be stable in the gap (though the crossing (+1/0) lies only 0.05 eV inside the valence band).", "Counting from the valence-band top, the study from r²SCAN+rVV10's energies, in HSE06's gap of 1.19 eV on r²SCAN's structure, has (0/−1) at 0.33 eV.", "At a charge of 0, with one unpaired electron and 40% of the atoms' spin on one V, it has 6 Te at 2.66 to 2.70 Å, where Mo had 6 Te at 2.71 Å. At a charge of −1, it has 6 Te at 2.68 Å, where Mo had 6 Te at 2.71 Å.", "The defect's own relaxation in HSE06 gained 0.01 eV at +1, 0.04 eV at 0 and 0.09 eV at −1.", "At a charge of 0 the defect can capture an electron from the conduction-band bottom, which frees 0.95 eV. The atoms then move, by 2.4 amu^½ Å in mass-weighted distance, and give 0.03 eV to phonons, so the emission peaks at 0.92 eV. They relax too little within the cell for the phonons' energy to be told from noise, but by a classical estimate the band is 0.09 eV wide at half its height at 300 K. As it came, that energy is 18 meV, for a Huang–Rhys factor of 1.7, which is only for information. The two states' parabolas cross 6.9 eV up, which is the classical barrier to capture without light. Any error in HSE06's gap passes into these energies. This isn't the light of a transition within V's own d or f shells, which wasn't calculated. With so little relaxation the barrier can't be told from noise either. This hybrid's light, as it's calculated here, wasn't checked against measurement.", "Each layer's mean position in its plane was held, since in a supercell one defect can make whole layers slide, as it couldn't in a large crystal. Where V has a partly filled d or f shell, its levels are less sure, since its starting structures and spins come from semilocal functionals, and a hybrid too can misplace such a shell."], "on DD-RSH-CAM": ["Our DFT code then relaxed the perfect cell and four of the defect's structures in DD-RSH-CAM, on the same lattice but without dispersion forces. The perfect cell's atoms moved by up to 0.02 Å, which gained 0.09 eV, and the defect's structures were given the same moves beforehand. The valence-band top and the gap of 1.14 eV are DD-RSH-CAM's by our DFT code for the crystal's own cell, whose atoms were relaxed likewise, but on a k-mesh and with its symmetry kept. That widened the gap by 0.01 eV. DD-RSH-CAM's share of exact exchange falls from 100% at short range to 6% at long range, which is the inverse of the crystal's electronic permittivity, and is half way between at 0.4 Å. Where a band edge is made of d levels whose shell isn't full, DD-RSH-CAM's gap can be far too wide: by 1 to 3 eV in the monoxides from MnO to NiO (Liu et al., 2020, J. Phys.: Condens. Matter 32, 015502). In our tests it is 0.7 eV too wide in TiO₂, whose shell is empty, and in LiCoO₂, whose cobalt has no moment, it is 6.5 eV where HSE06 gives 4.2.", "The study in r²SCAN doesn't give +1 as a stable charge. In the hybrid, our test of the orbitals doesn't show the last carriers there to be the band's own. They may still lie largely on the host's atoms, so that charge is less sure.", "At each structure's end our DFT code searched for a lower electronic state, with the net spin free. The atoms were held in that search, so it can miss a state that is lower only once they have moved. At a charge of −1 the state that counts is that search's, with opposed moments and no net spin, and lies 0.41 eV below the state with no net spin from which the search began, which is part of its gain on relaxing.", "With r²SCAN+rVV10, VASP also relaxed the states that are stable or nearly so in a larger supercell, of 114 atoms whose images lie 15.4 Å apart, and corrected them likewise. That changed their energies by 0.00 eV at 0 and −0.02 eV at −1. In that cell they and the perfect crystal were last relaxed with four k-points in place of one, which by itself changed their energies by up to 0.01 eV. DD-RSH-CAM wasn't run in that cell, and its energies at those charges are given the same changes. Any other charge takes the change of the nearest one that was repeated.", "As the Fermi level rises through the gap, the defect's charge goes from +1 to 0, then −1. (+1/0) lies 0.01 eV above the valence-band top and 1.13 eV below the conduction-band bottom. (0/−1) lies 0.28 eV above the valence-band top and 0.86 eV below the conduction-band bottom.", "Counting from the valence-band top, the study from r²SCAN+rVV10's energies, in HSE06's gap of 1.2 eV, has (0/−1) at 0.33 eV. That puts (0/−1) 0.86 eV below HSE06's conduction-band bottom.", "At a charge of +1, with two unpaired electrons and 40% of the atoms' spin on one V, it has 6 Te at 2.71 to 2.75 Å, where Mo had 6 Te at 2.71 Å. At a charge of 0, with one unpaired electron and 35% of the atoms' spin on one V, it has 6 Te at 2.71 to 2.73 Å, where Mo had 6 Te at 2.71 Å. At a charge of −1, it has 6 Te at 2.70 to 2.73 Å, where Mo had 6 Te at 2.71 Å.", "The defect's own relaxation in DD-RSH-CAM gained 0.12 eV at +1, 0.10 eV at 0 and 0.41 eV at −1.", "At a charge of 0 the defect can capture an electron from the conduction-band bottom, which frees 0.86 eV. The atoms then move, by 1.6 amu^½ Å in mass-weighted distance, and give 0.03 eV to phonons, so the emission peaks at 0.83 eV. They relax too little within the cell for the phonons' energy to be told from noise, but by a classical estimate the band is 0.10 eV wide at half its height at 300 K. As it came, that energy is 23 meV, for a Huang–Rhys factor of 1.5, which is only for information. The two states' parabolas cross 5.2 eV up, which is the classical barrier to capture without light. Any error in DD-RSH-CAM's gap passes into these energies. This isn't the light of a transition within V's own d or f shells, which wasn't calculated. With so little relaxation the barrier can't be told from noise either. This hybrid's light, as it's calculated here, wasn't checked against measurement.", "Each layer's mean position in its plane was held, since in a supercell one defect can make whole layers slide, as it couldn't in a large crystal. Where V has a partly filled d or f shell, its levels are less sure, since its starting structures and spins come from semilocal functionals, and a hybrid too can misplace such a shell.", "The level (+1/0) lies so near the valence-band top that the charge +1 may not be stable."]}, "run_times": ["HSE06 single point, with a search for lower states, in our DFT code, 2 runs (54 atoms): 1,280 to 1,661 s each on 8 vCPUs (Intel Xeon).", "HSE06 relaxation, with a search for lower states, in our DFT code, 5 runs (54 atoms): 544 to 2,549 s each on 8 vCPUs (AMD EPYC, Intel Xeon).", "HSE06 band edges of the host in our DFT code, 2 runs (6 atoms): 15 to 16 s each on 16 vCPUs (AMD EPYC, Intel Xeon).", "HSE06 relaxation of the host's own cell in our DFT code (6 atoms): 12 s on 8 vCPUs (AMD EPYC).", "DD-RSH-CAM single point, with a search for lower states, in our DFT code, 2 runs (54 atoms): 938 to 1,294 s each on 8 vCPUs (AMD EPYC, Intel Xeon).", "DD-RSH-CAM relaxation, with a search for lower states, in our DFT code, 5 runs (54 atoms): 1,192 to 5,196 s each on 8 vCPUs (AMD EPYC, Intel Xeon).", "DD-RSH-CAM band edges of the host in our DFT code, 2 runs (6 atoms): 11 to 21 s each on 16 vCPUs (AMD EPYC).", "DD-RSH-CAM relaxation of the host's own cell in our DFT code (6 atoms): 12 s on 8 vCPUs (AMD EPYC).", "HSE06 single point of a reference in our DFT code, 2 runs (1 atoms): 14 to 25 s each on 8 vCPUs (AMD EPYC).", "r²SCAN+rVV10 single point, with a search for lower states, in our DFT code, 3 runs (54 atoms): 200 to 717 s each on 8 vCPUs (AMD EPYC, Intel Xeon).", "r²SCAN+rVV10 single point of a reference in our DFT code, 2 runs (1 atoms): 3 to 4 s each on 8 vCPUs (AMD EPYC)."]}